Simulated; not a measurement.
{"material": "an amorphous solid of 34.0% N, 66.0% Si by atoms, at 3.3 g/cm³", "nominal_atomic_percent": {"N": 34.0, "Si": 66.0}, "how_its_cells_were_made": "Learned potentials (NEPs) cooled 6 melts of about 100 atoms (starting temperature 2800 to 3200 K) at 5 to 88 K/ps, at the stated density. Of several coolings of each, the amorphous one of lowest energy was annealed by the learned potential PET-MAD. The amorphous ones were 6 from NEP89. VASP, in r²SCAN+rVV10 without spin, then relaxed each glass's atoms at 0 K. Springs hindered gas molecules from forming while it was hot. The density is an input. So fast a quench leaves far more dangling bonds than a real film has, and the composition may really crystallise or unmix.", "cell": "Number 2 of 6. One cell's values scatter about the glass's.", "atoms_in_the_cell": {"N": 34, "Si": 66}, "structure": {"method": "A learned potential's quench, last relaxed in r²SCAN+rVV10 by our DFT code.", "cubic_cell_side_angstrom": 10.544, "positions_angstrom": {"N": [[7.35, 4.67, 1.95], [9.49, 3.56, 3.41], [5.02, 8.94, 0.2], [0.49, 7.7, 2.23], [6.95, 3.26, 7.43], [2.58, 9.41, 3.08], [4.79, 10.19, 4.72], [2.87, 4.73, 1.57], [7.17, 0.81, 8.37], [7.02, 1.16, 5.47], [4.99, 3.23, 1.66], [4.73, 1.46, 6.95], [7.28, 3.86, 4.8], [2.73, 4.05, 4.28], [5.05, 9.61, 7.97], [4.5, 7.26, 5.5], [7.26, 2.07, 2.51], [7.18, 2.78, 10.32], [4.84, 1.1, 9.82], [5.16, 6.01, 0.84], [5.11, 5.24, 3.6], [2.84, 6.73, 3.5], [7.47, 5.44, 9.79], [2.83, 7.47, 0.94], [7.16, 9.86, 3.36], [5.19, 8.04, 2.84], [3.44, 8.01, 8.91], [4.4, 4.0, 6.29], [7.21, 0.1, 0.62], [0.66, 5.09, 2.85], [4.97, 0.4, 2.09], [6.49, 5.74, 6.64], [4.98, 4.74, 8.82], [4.96, 2.34, 4.2]], "Si": [[5.73, 7.71, 1.24], [2.22, 6.91, 8.09], [10.13, 1.58, 0.63], [9.6, 7.47, 6.92], [1.54, 3.7, 5.6], [0.05, 9.74, 6.6], [1.79, 0.14, 2.21], [8.29, 6.19, 2.22], [2.18, 7.9, 2.46], [3.06, 9.92, 4.7], [10.15, 4.98, 4.31], [10.36, 0.4, 8.98], [5.45, 8.06, 8.75], [1.75, 0.47, 7.63], [5.57, 4.77, 2.02], [3.43, 2.59, 6.82], [2.07, 2.16, 3.18], [7.71, 2.64, 5.99], [0.45, 6.0, 9.91], [0.22, 3.24, 2.3], [5.84, 5.95, 9.67], [10.49, 6.17, 1.61], [7.86, 3.45, 3.25], [7.98, 4.21, 0.27], [7.7, 8.64, 6.24], [3.29, 8.74, 10.46], [1.98, 1.27, 5.38], [5.48, 9.7, 3.26], [10.07, 2.69, 8.51], [4.52, 6.84, 3.88], [5.5, 0.05, 0.48], [5.48, 0.67, 8.26], [2.98, 8.01, 5.94], [8.83, 6.23, 8.97], [7.85, 1.64, 0.9], [8.54, 6.98, 4.3], [8.07, 9.77, 1.91], [10.46, 9.35, 0.14], [7.94, 7.85, 0.79], [9.51, 4.88, 7.19], [7.71, 2.41, 8.71], [0.35, 8.23, 8.67], [3.3, 5.9, 0.46], [7.81, 5.32, 5.64], [7.91, 10.38, 4.82], [0.78, 7.81, 5.35], [10.26, 3.92, 0.05], [5.69, 4.4, 7.31], [10.16, 8.49, 3.51], [5.54, 1.94, 2.64], [3.23, 5.0, 8.91], [5.33, 1.13, 5.39], [3.27, 3.05, 1.43], [0.95, 5.72, 6.43], [8.36, 10.16, 7.99], [4.44, 3.94, 4.61], [1.95, 10.5, 10.53], [10.02, 2.49, 6.16], [5.82, 7.31, 6.63], [2.32, 5.18, 3.11], [3.23, 1.78, 10.08], [7.79, 8.28, 9.09], [10.07, 0.61, 4.84], [3.37, 9.35, 7.73], [10.07, 0.19, 2.56], [2.05, 3.05, 8.57]]}}, "density": {"method": "It's an input.", "g_per_cm3": 3.3}, "pressure": {"method": "The static pressure at that density, in r²SCAN+rVV10 by our DFT code.", "known_error": "It was within 1.5 GPa of VASP's in 19 films. It depends on the quench, and isn't a prediction of a deposited film's stress.", "caution": "Some of these results are doubtful; see the notes after them.", "gpa": 16.4, "notes_on_the_results": {"caution": ["At this density the quenched network is strongly compressed, so the values below aren't those of a film that is free of stress."]}}, "thermal_conductivity": {"method": "Calculated by the harmonic theory of Allen and Feldman, in r²SCAN+rVV10 without spin, by our plane-wave PAW DFT code. That relaxed the cell's atoms again at its volume, to 0.003 eV/Å, and found its force constants by perturbation theory, at 500 eV and the k-point (¼, ¼, ¼). They were interpolated to 4×4×4 wavevectors. The long-ranged forces of the Born charges are left out in this cell, where the filled and empty levels at that k-point, which may be a defect's, lie within 0.5 eV, and the levels there are smeared by 0.05 eV. A mode's diffusivity sums its couplings to the others by the heat flux, and we gave that sum's delta function a Gaussian's standard deviation of 1.4 meV, which is four spacings of the lower half of the modes. The modes have Bose–Einstein statistics, and the structure is frozen at every temperature. Anharmonicity, the long free paths of sound waves, any electrons' heat and a film's interfaces are left out.", "known_error": "It failed its check, and can read far too low. For 17 films of silicon nitride, silicon and carbon at room temperature, it gave a median 0.7 of the measured value, and 0.4 to 1.0 for eight in ten. It told them apart no better than one constant does. Hydrogenated silicon came out at a third of the measured value, and a bulk diamond-like carbon at under a tenth. Three carbon films read 0.8 to 1.5 at room temperature, and 0.4 to 0.9 at 100 K.", "at_300_k_w_per_m_k": 1.02, "along_x_y_and_z_at_300_k_w_per_m_k": [0.856, 1.15, 1.07], "by_temperature_w_per_m_k": {"100 K": 0.471, "150 K": 0.701, "200 K": 0.854, "250 K": 0.956, "300 K": 1.02, "400 K": 1.11, "500 K": 1.15, "600 K": 1.18}}, "run_times": ["r²SCAN+rVV10 relaxation, perturbation theory and Allen–Feldman sums in our DFT code (100 atoms): 532 s on 16 vCPUs (AMD EPYC)."]}